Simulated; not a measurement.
{"formula": "MgRuZn3", "space_group": "P2/m", "property": "Mössbauer parameters", "of": {"nucleus": "99Ru"}, "method": {"name": "r²SCAN", "program": "dft", "known_error": "In our tests its isomer shifts missed 11 measured ones by 0.06 mm/s on average, of a range of 1.9."}, "notes": ["The parameters are for atoms at rest. Velocities are for the γ ray of 89.4 keV. The coupling is eQVzz, for the excited level's tabulated quadrupole moment Q of +231 mb (Stone, IAEA, INDC(NDS)-0833, 2021). A site's number counts its element's sites in the structure's order.", "The hyperfine field rests on the calculated magnetic order, leaves out its orbital and dipolar parts, which can be as large, and isn't given as a value. In our tests on two oxides, with parallel spins, it was 0.9 and 2.9 times the measured one.", "The isomer shift is against Ru metal, from the density at the nucleus by a straight line that is fitted to the measured shifts of 11 sites. Four of those are complex ions, which we calculated in salts of our own choice. We haven't compared this nucleus's calculated couplings with measured ones.", "The gradients are those of the magnetic state, whose order, uneven filling of the orbitals or slight distortion can give a site a gradient or an asymmetry that the structure's symmetry forbids."], "caution": "The crystal's structure or ground state is in some doubt; see the notes after the results.", "values": {"sites": {"Ru1": {"isomer_shift_mm_per_s": -0.54, "quadrupole_coupling_mm_per_s": -0.37, "Vzz_1e21_V_per_m2": -4.75, "asymmetry": 0.08, "Vzz_axis": "at 43° to its shortest bond (to Zn)", "contact_hyperfine_field_T": null}, "Ru2": {"isomer_shift_mm_per_s": -0.64, "quadrupole_coupling_mm_per_s": -0.27, "Vzz_1e21_V_per_m2": -3.55, "asymmetry": 0.37, "Vzz_axis": "at 68° to its shortest bond (to Zn)", "contact_hyperfine_field_T": null}}, "mean_isomer_shift_mm_per_s": -0.59}, "structure": {"cell": {"a": 6.684, "b": 5.375, "c": 8.651, "beta": 110.83}, "sites": [["Mg", "2m", 0.1305, 0, 0.3099], ["Mg", "2n", 0.2673, 0.5, 0.8936], ["Ru", "2m", 0.2837, 0, 0.8862], ["Ru", "2n", 0.1447, 0.5, 0.3118], ["Zn", "2i", 0, 0.2413, 0], ["Zn", "2l", 0.5, 0.2656, 0.5], ["Zn", "4o", 0.1842, 0.2595, 0.6076], ["Zn", "4o", 0.4098, 0.2434, 0.1832]], "relaxed_in": "r²SCAN", "starting_structure": "a calculated one from the Alexandria database"}, "ground_state": {"method": "r²SCAN", "program": "dft", "energy_above_hull_meV_per_atom": 117, "magnetic_order": "antiferromagnetic", "kind_of_order_is_decided_in_this_method": false}, "notes_on_the_results": {"notes": ["At Ru1 the calculation gives a contact hyperfine field of size 5.3 T.", "At Ru2 the calculation gives a contact hyperfine field of size 0.3 T.", "By Löwdin's projections, Ru1's d orbitals hold 8.04 electrons, and dxy + dx²−y² − (dxz + dyz)/2 − dz² is −0.01, with z along the axis of Vzz; Ru2's d orbitals hold 8.12 electrons, and dxy + dx²−y² − (dxz + dyz)/2 − dz² is 0.00, with z along the axis of Vzz. These counts move charge from anions to cations, so they compare only between sites with like neighbours, and to about 0.03 electron. A positive imbalance makes Vzz more positive, but uneven p orbitals, which aren't counted, often outweigh it.", "The remaining notes are on the crystal's structure and ground state.", "The magnetic order is undecided, since the lowest states are too close to rank with confidence. Only some starts reach its moments, and DFT often gives such a metal moments that the real one lacks, so this one's may not be real.", "The ground state leaves out spin–orbit coupling, which is strong on Ru, and can change or remove the moments, and with them the order and any gap."]}, "run_times": {"this_property": ["r²SCAN single point with electric field gradients, 2 runs (40 atoms, spin-polarised): 77 s (168 k-points) and 7.2 min (100 k-points) on 16 vCPUs.", "r²SCAN single point (40 atoms, 160 k-points, spin-polarised): 1.8 min on 16 vCPUs (AMD EPYC).", "Together these used 2.7 vCPU-hours."]}}